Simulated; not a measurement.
{"formula": "MgVF5", "space_group": "P2_1/c", "property": "magnetocrystalline anisotropy and orbital moments", "method": {"name": "r²SCAN with spin–orbit coupling, in the projected form, by second variation, without the spins' canting", "program": "dft", "known_error": "Our tests hardly cover such a crystal, and so don't give its error. r²SCAN has no unique form for spins that can tilt. On 60 random magnets with small cells, in the DFT code but with older PAW data and coarser k-meshes, the spin–orbit part in its multicollinear form, which we trust less, differed from the projected form's by a median of 21%, and had the other sign for 6."}, "notes": ["These values belong to the calculated collinear order, which may well not be the real one, and another order would have others.", "The anisotropy is for 0 K, and includes the dipolar energy. We haven't tested the orbital moments against measurements.", "The remaining notes are on the crystal's structure and ground state.", "In our tests on five chlorides and bromides, the gap in r²SCAN with a U was up to 1.5 eV too narrow. We have tested no fluoride, whose gap may be several eV too narrow.", "r²SCAN+U can choose the wrong magnetic order, or give one to a crystal that really has none."], "caution": "Some of these results are doubtful; see the notes after them.", "structure": {"cell": {"a": 5.018, "b": 9.615, "c": 7.443, "beta": 109.61}, "sites": [["Mg", "4e", 0.0297, 0.0137, 0.2267], ["V", "4e", 0.3907, 0.2419, 0.6253], ["F", "4e", 0.0855, 0.1165, 0.609], ["F", "4e", 0.1425, 0.107, 1.0076], ["F", "4e", 0.2885, 0.6405, 0.3385], ["F", "4e", 0.3369, 0.171, 0.36], ["F", "4e", 0.3659, 0.5961, 0.7602]], "relaxed_in": "r²SCAN+U (U = 1 eV on V)", "starting_structure": "a calculated one from the Materials Project"}, "values": {"anisotropy_constant_MJ_per_m3": 0.026, "anisotropy_energy_meV_per_magnetic_atom": 0.014, "easy_axis": "[1 0 0.19]", "hard_axis": "[0.08 0 1]", "direction_is_clear_of_the_known_error": false, "spin_magnetisation_T": 0.28, "orbital_moments_μB": {"spins along [1 0 0.19]": {"V": -0.039}, "spins along b": {"V": -0.037}}}, "ground_state": {"method": "r²SCAN+U", "program": "dft", "energy_above_hull_meV_per_atom": 44, "magnetic_order": "ferromagnetic", "kind_of_order_is_decided_in_this_method": false}, "notes_on_the_results": {"notes": ["These values may be far off, even in sign, since it is an insulator whose V has 2 of one spin's d orbitals, and none of the other's, over 80% full.", "Spin–orbit coupling is added to the collinear state by second variation. In r²SCAN the spin moments within atomic spheres are V 1.49 μB. This calculation leaves out the U, so its moments and gap differ from the ground state's. Without spin–orbit coupling, and on a rough k-mesh, the gap is about 1.2 eV.", "The easiest direction comes out as [1 0 0.19]. Spins along b cost 0.0135 meV per magnetic atom more, and along [0.08 0 1], the hardest, 0.1562. The barrier between the first two is K = 0.0256 MJ/m³. K is less than semilocal functionals usually miss by in an insulator, so which direction is easier isn't settled.", "In meV per magnetic atom, the energy along b less that along [1 0 0.19] is made of +0.0133 from spin–orbit coupling in second variation and +0.0002 from the dipolar fields between the atoms (without a sample's shape). Half the change in each element's spin–orbit energy is Mg +0.0000, V +0.0133, F +0.0000. That splits what two elements cause together equally between them, and would add up to the first part if second order were exact.", "Orbital moments are means over a site's atoms, projected on orthogonalised (Löwdin) atomic orbitals, in second variation, and positive where parallel to the atom's spin.", "The anisotropy field 2|K|/M would be 0.233 T and the hardness 0.65, but no field, magnetic hardness or energy product is given as a value, since K's sign isn't settled.", "The dipolar part is summed over the spin density of the run without spin–orbit coupling. It leaves out each atom's field on itself, taking an atom to be all the points that lie nearest to it. With touching spheres as the atoms, it would be +0.0010 meV per magnetic atom, in place of +0.0002.", "In its projected form, r²SCAN sees the spin density only along the direction that is being tested, so a tilt of the spins away from that direction has no exchange field. Symmetry lets the spins cant when they lie along some of these directions. The projected form leaves out the energy of that canting, which can exceed the whole anisotropy, and reverse its sign. Second variation in the multicollinear form, which includes canting but can also give an ion a false anisotropy, above all one of spin ½, doesn't hold here, since the spins respond too strongly in it.", "The finest k-mesh has 360 points, with a smearing of 0.05 eV. The directions are compared by their free energies at that smearing. The PAW data and the cutoff, of 627 eV, are the defaults of the DFT code.", "The remaining notes are on the crystal's structure and ground state.", "Another structure of this formula, one from the Materials Project in space group C2/c, lies 8 meV per atom below the crystal.", "The magnetic order is undecided, since the lowest states are too close to rank with confidence."]}, "run_times": {"this_property": ["r²SCAN single point (28 atoms, 45 k-points, spin-polarised): 56 s on 4 vCPUs (Intel Xeon).", "NumPy and SciPy, dipolar sum over the spin density: 31 s on 4 vCPUs (Intel Xeon).", "r²SCAN single point with force-theorem magnetic anisotropy, continued from the converged state, 2 runs (28 atoms, 45 k-points, 360-point k-mesh for the non-self-consistent bands, spin-polarised): 6.8 to 8.7 min each on 4 vCPUs (Intel Xeon).", "Together these used 68 vCPU-minutes."]}}